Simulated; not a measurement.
{"property": "formation energy and charge levels of a defect in a 2D semiconductor or insulator", "host": "monolayer ZrS₂ (1T)", "formula": "ZrS2", "defect": "the atoms of CN on a site of S", "symbol": "CN_S", "series": ["Groups on a site of S, in monolayer ZrS₂, with what is put in changing", "Monolayers with CN on the site of an anion, with the host changing"], "method": "Plane-wave PAW DFT in our DFT code, on a free-standing monolayer that repeats only in its plane, with no symmetry and no vibrations. r²SCAN+rVV10 made 84 rough relaxations in a cell of 36 sites at one k-point, from different sites, remade bonds, random moves and net spins, and from the lowest neutral shapes among 120 relaxations in a learned potential. The search had no starts from the learned potential PET-MAD. In 3,051 other cases its starts gave a neutral form over 0.1 eV (4% of a typical gap) below the other first starts' in 1.0%, and such a form of another defect in 2.4%. That test covered only neutral states. r²SCAN+rVV10 relaxed the lowest few at each charge in the main cell of 108 sites at Γ, and HSE06, which has no dispersion here, relaxed the lowest few of those, and each charge's shape at the next. r²SCAN+rVV10 also tried HSE06's lowest. rev-vdW-DF2 relaxed only r²SCAN+rVV10's lowest, or failing that HSE06's. Each of these three functionals has its own lattice, which is held. Forces were brought under 0.025 eV/Å. The charges from −2 to +2 were tried. The screened hybrid is a single point on HSE06's structure. It is r²SCAN with a share of exact exchange that follows the sheet's calculated screening, from 9% at short range to 100% at long range. Spin–orbit coupling is only in the values that name it, which are single points with any moment along the normal. Each listed charge's lowest state in the main cell was tested by our DFT code's search for lower electronic states. A charged cell is corrected to a lone defect by our own form of the dielectric-slab correction (after Komsa and others, Phys. Rev. X 4, 031044), with r²SCAN+rVV10's static polarisabilities and the far atoms' potentials.", "lab_check_and_known_error": "This kind missed its lab check for levels, sites and ionisation energies, and passed it for the type of doping. The levels were measured by tunnelling in Mo and W dichalcogenides on substrates, while these sheets are free, and are themselves uncertain by 0.1 to 0.35 eV. With spin–orbit shifts added, HSE06's one-electron levels missed 21 measured depths by 0.30 eV on average (14% of the gap, against a mark of 10%), mostly by being shallower, and ordered 87% of clearly different pairs rightly. Its charge transition levels missed 12 by 0.29 eV (15%), the screened hybrid's by 0.27 (14%), and both ordered only 55% rightly. HSE06 had the measured type of doping in 24 of 26 cases, and the site, shape or spin in 10 of 14, some of them measured on thicker crystals, and two hosts' ionisation energies missed by 3% on average. Before doubtful measurements were set aside those were 25 of 29, 10 of 15 and, for three hosts, 6%. No formation energy was checked against a measurement. In r²SCAN+rVV10, and mostly in Mo and W dichalcogenides, a cell about twice as large moved formation energies and levels by 0.02 eV on average (under 1% of the mean energy or gap), though a shallow carrier's can move by 0.2. In that functional VASP repeated 49 formation energies to 0.02 eV on average (0.7% of their mean size), and 99 levels to under 0.01 eV (0.3% of the gap). In 59 cases from across this kind, a search with three times the starts found an HSE06 state that was over 0.1 eV lower (4% of a typical gap) at 10 of 195 charges, by up to 0.85 eV, though at none in a Mo or W dichalcogenide.", "definitions": "A defect counts as named while its guests stay near their sites and no other atom leaves its own by most of a bond. Other defects of the same atoms, such as swaps, weren't searched in full. Charge transition levels are thermodynamic, between the lowest shapes and spins found at each charge, and include the weakly screened energy of charging a sheet in vacuum. Of the band gaps, only the screened hybrid's and G₀W₀'s have that energy too, so a level just beyond another method's edge (a negative depth) can be inside a free sheet's gap. The screened hybrid's depths can be a few tenths of an eV too large, as its gap is mostly wider than G₀W₀'s and lacks spin–orbit coupling. A substrate or a dielectric would narrow the gap, and make donors and acceptors shallower. A carrier spreads over the cell if its mean weight on the outer half of the atoms is over 60% of that on all. A charge that is only such a carrier isn't counted, and a method that doesn't hold a charge has no value for its levels. A defect that is positive at mid-gap acts as a donor, and one that is negative as an acceptor, while a neutral one may still be a deep trap. There two charges are given where a level lies within 0.1 eV, and a neutral defect's spread carrier counts as given up. The screening length is 2π times the in-plane polarisability. One-electron levels are Kohn–Sham eigenvalues above that method's valence band, aligned by the far atoms with no charge correction. They're among the ten bands on either side of the last filled one, less those that spread over the cell. Without spin or spin–orbit coupling each holds two electrons. HSE06's solid reservoirs have r²SCAN+rVV10's cells, which are scaled to its own minimum unless they hold layers, chains or molecules. In a limit that is rich in one of the host's elements, the monolayer sets the other's, and no further compound is considered. A method in which the monolayer is unstable against its elements has no such limits. Heights count from the bent sheet, and nearest atoms are in Å from the defect's middle, with z along the normal. Moments are Hirshfeld's. A small v is a vacancy.", "notes": ["In r²SCAN+rVV10 the level to the charge +2 lies well inside the valence band, and isn't listed."], "host_values": {"lattice_constants_Å": {"HSE06": [3.678], "r²SCAN+rVV10": [3.678], "rev-vdW-DF2": [3.664]}, "bonds_in_HSE06_Å": {"Zr–S": [2.56]}, "band_gap_eV": {"HSE06": 2.05, "screened hybrid": 2.86, "r²SCAN+rVV10": 1.54, "rev-vdW-DF2": 1.14, "r²SCAN+rVV10 with spin–orbit coupling": 1.49, "G₀W₀ from r²SCAN, on HSE06's structure": 2.77}, "valence_band_from_the_vacuum_eV": {"HSE06": -7.11, "screened hybrid": -7.51, "r²SCAN+rVV10": -6.8, "rev-vdW-DF2": -6.59, "r²SCAN+rVV10 with spin–orbit coupling": -6.76}, "static_screening_length_in_r²SCAN+rVV10_Å": 122.3, "carriers_trapped_by_the_perfect_sheet": {"about": "In the same cells and methods, the sheet with no defect was searched for a pair of holes or of electrons that traps itself, from joined atoms and broken bonds, and in HSE06 for a single carrier, from a few distortions. A positive depth means that they are lower trapped than in the band, and a negative one that the state is metastable. No barrier to trapping was calculated, and none of this was checked against a measurement.", "states": [{"carriers": "two holes", "structure_in_HSE06": "Of the host's atoms, these have drawn together: S–S from 3.68 to 2.08 Å. Of the host's atoms, these have drawn apart: S–Zr from 2.56 to 3.67 Å (×2). The sheet bends by 0.3 Å across the cell.", "transition": "(+2/0)", "above_the_valence_band_eV": {"HSE06": -0.04, "screened hybrid": 0.24, "r²SCAN+rVV10": -0.44}}]}, "formation_energy_eV_per_formula_unit": {"HSE06": -5.29, "r²SCAN+rVV10": -5.19, "rev-vdW-DF2": -4.7}}, "formation_energy_when_neutral_eV": {"caution": "Some of these results are doubtful; see the notes after them.", "from graphite, N₂ gas and α-S": {"HSE06": 3.33, "r²SCAN+rVV10": 3.01, "rev-vdW-DF2": 2.75}, "on the two limits": "They are lower bounds, since a guest's own compounds with the host's elements may form first, which can raise them by several eV.", "Zr-rich, with C from graphite and N from N₂ gas": {"HSE06": 0.69, "r²SCAN+rVV10": 0.41, "rev-vdW-DF2": 0.4}, "S-rich, with C from graphite and N from N₂ gas": {"HSE06": 3.33, "r²SCAN+rVV10": 3.01, "rev-vdW-DF2": 2.75}, "notes_on_the_results": {"caution": ["A carrier spreads over the cell, so this value depends on the cell's size. In r²SCAN+rVV10 it moves by +0.10 eV from Γ to the zone's boundary."]}}, "charge_with_the_Fermi_level_at_mid_gap": {"HSE06": "+1", "screened hybrid": "+1", "r²SCAN+rVV10": "+1", "rev-vdW-DF2": "+1"}, "charges_stable_within_the_gap": {"HSE06": [1, 0, -1], "screened hybrid": [1, -1, -2]}, "charge_transition_levels": [{"transition": "(+1/0)", "caution": "Some of these results are doubtful; see the notes after them.", "from_the_vacuum_eV": {"HSE06": -5.3, "screened hybrid": -5.29, "r²SCAN+rVV10": -5.47, "rev-vdW-DF2": -5.65, "r²SCAN+rVV10 with spin–orbit coupling": -5.47}, "above_the_valence_band_eV": {"HSE06": 1.81, "screened hybrid": 2.21, "r²SCAN+rVV10": 1.33, "rev-vdW-DF2": 0.94, "r²SCAN+rVV10 with spin–orbit coupling": 1.29}, "below_the_conduction_band_eV": {"HSE06": 0.24, "screened hybrid": 0.65, "r²SCAN+rVV10": 0.2, "rev-vdW-DF2": 0.19, "r²SCAN+rVV10 with spin–orbit coupling": 0.2}, "notes_on_the_results": {"caution": ["A carrier spreads over the cell, so this is a shallow, band-like level whose depth is mostly set by the cell's size, above all in the screened hybrid. In r²SCAN+rVV10 it moves by +0.06 eV from Γ to the zone's boundary. In the screened hybrid the charge 0 is never the lowest (negative U)."]}}, {"transition": "(0/-1)", "caution": "Some of these results are doubtful; see the notes after them.", "from_the_vacuum_eV": {"HSE06": -5.25, "screened hybrid": -5.34, "r²SCAN+rVV10": -5.18, "rev-vdW-DF2": -5.24, "r²SCAN+rVV10 with spin–orbit coupling": -5.18}, "above_the_valence_band_eV": {"HSE06": 1.86, "screened hybrid": 2.16, "r²SCAN+rVV10": 1.62, "rev-vdW-DF2": 1.36, "r²SCAN+rVV10 with spin–orbit coupling": 1.57}, "below_the_conduction_band_eV": {"HSE06": 0.2, "screened hybrid": 0.69, "r²SCAN+rVV10": -0.08, "rev-vdW-DF2": -0.22, "r²SCAN+rVV10 with spin–orbit coupling": -0.08}, "notes_on_the_results": {"caution": ["A carrier spreads over the cell at one of the two charges, so this value depends on the cell's size. In r²SCAN+rVV10 it moves by -0.04 eV from Γ to the zone's boundary. In the screened hybrid the charge 0 is never the lowest (negative U)."]}}, {"transition": "(-1/-2)", "from_the_vacuum_eV": {"HSE06": -4.99, "screened hybrid": -5.04, "r²SCAN+rVV10": -5.02, "rev-vdW-DF2": -5.09, "r²SCAN+rVV10 with spin–orbit coupling": -5.01}, "above_the_valence_band_eV": {"HSE06": 2.12, "screened hybrid": 2.46, "r²SCAN+rVV10": 1.78, "rev-vdW-DF2": 1.51, "r²SCAN+rVV10 with spin–orbit coupling": 1.74}, "below_the_conduction_band_eV": {"HSE06": -0.06, "screened hybrid": 0.4, "r²SCAN+rVV10": -0.25, "rev-vdW-DF2": -0.37, "r²SCAN+rVV10 with spin–orbit coupling": -0.25}}, {"transition": "(+1/-1)", "from_the_vacuum_eV": {"HSE06": -5.27, "screened hybrid": -5.32, "r²SCAN+rVV10": -5.33, "rev-vdW-DF2": -5.44, "r²SCAN+rVV10 with spin–orbit coupling": -5.33}, "above_the_valence_band_eV": {"HSE06": 1.83, "screened hybrid": 2.19, "r²SCAN+rVV10": 1.47, "rev-vdW-DF2": 1.15, "r²SCAN+rVV10 with spin–orbit coupling": 1.43}, "below_the_conduction_band_eV": {"HSE06": 0.22, "screened hybrid": 0.67, "r²SCAN+rVV10": 0.06, "rev-vdW-DF2": -0.01, "r²SCAN+rVV10 with spin–orbit coupling": 0.06}}], "agreement_of_the_methods": "HSE06, r²SCAN+rVV10 and rev-vdW-DF2 agree on the sign of the formation energy from the elements, and span 0.58 eV, or 17% of the largest. HSE06, screened hybrid, r²SCAN+rVV10 and rev-vdW-DF2 agree on its charge at mid-gap. From the vacuum, the 4 functionals' (+1/0) levels span 0.36 eV, or 18% of HSE06's gap. From the vacuum, the 4 functionals' (0/-1) levels span 0.16 eV, or 8% of HSE06's gap. From the vacuum, the 4 functionals' (-1/-2) levels span 0.10 eV, or 5% of HSE06's gap. From the vacuum, the 4 functionals' (+1/-1) levels span 0.17 eV, or 8% of HSE06's gap.", "states": [{"charge": 1, "method": "HSE06", "net_spin_μB": 0, "structure": "One C lies 0.19 Å inwards and 0.53 Å sideways from a site of S, with 1 N at 1.17 Å and 3 Zr at 2.35 and 2.88 (×2) Å. One N lies 0.07 Å outwards and 0.60 Å sideways from a site of S, with 1 C at 1.17 Å and 2 Zr at 2.54 Å.", "Bader_charges_e": ["C +0.73", "N -1.54"], "one_electron_levels_in_the_gap_eV": {"HSE06": [], "r²SCAN+rVV10 with spin–orbit coupling": []}, "charge_correction_eV": 0.45, "nearest_atoms": ["C 0.49 0.28 1.20", "N -0.49 -0.28 1.48", "Zr 2.08 1.20 -0.27", "Zr -0.03 -2.26 -0.04", "Zr -1.97 1.11 -0.04", "S 1.79 -1.04 -1.41", "S -0.01 2.07 -1.41", "S -1.85 -3.20 1.43", "S -3.69 0.00 1.43", "S 3.72 0.09 1.33", "S 1.93 3.18 1.32", "S -1.82 -1.05 -1.41", "S -1.79 3.15 1.43", "S 1.84 -3.12 1.43"]}, {"charge": 0, "method": "HSE06", "net_spin_μB": 1, "structure": "One C lies 0.19 Å inwards and 0.52 Å sideways from a site of S, with 1 N at 1.17 Å and 3 Zr at 2.35 and 2.87 (×2) Å. One N lies 0.11 Å outwards and 0.61 Å sideways from a site of S, with 1 C at 1.17 Å and 2 Zr at 2.55 Å.", "Bader_charges_e": ["C +0.72", "N -1.53"], "electrons_spread_over_the_cell": 1, "one_electron_levels_in_the_gap_eV": {"HSE06": [], "r²SCAN+rVV10 with spin–orbit coupling": []}, "nearest_atoms": ["C 0.00 -0.56 1.23", "N 0.00 0.56 1.54", "Zr 0.00 -2.42 -0.22", "Zr -1.95 1.14 -0.01", "Zr 1.95 1.14 -0.02", "S -1.80 -1.04 -1.38", "S 1.80 -1.04 -1.38", "S -1.85 3.19 1.46", "S 1.85 3.19 1.45", "S -1.79 -3.28 1.36", "S 1.80 -3.28 1.36", "S 0.00 2.08 -1.38", "S -3.63 -0.04 1.46", "S 3.64 -0.04 1.45"], "next_states_found": [{"higher_by_eV": {"HSE06": 0.0}, "net_spin_μB": 1, "structure": "One C lies 0.23 Å inwards and 0.46 Å sideways from a site of S, with 1 N at 1.19 Å and 3 Zr at 2.28, 2.56 and 2.83 Å. One N lies 0.12 Å outwards and 0.66 Å sideways from a site of S, with 1 C at 1.19 Å and 2 Zr at 2.45 Å."}]}, {"charge": -1, "method": "HSE06", "net_spin_μB": 0, "structure": "One C lies 0.34 Å inwards and 0.33 Å sideways from a site of S, with 1 N at 1.24 Å and 3 Zr at 2.18 and 2.40 (×2) Å. One N lies 0.84 Å sideways from a site of S, with 1 C at 1.24 Å and 2 Zr at 2.20 Å. The sheet bends by 0.2 Å across the cell.", "Bader_charges_e": ["C +0.08", "N -1.46"], "one_electron_levels_in_the_gap_eV": {"HSE06": ["0.88: filled, 38% on Zr, 28% on S, 21% on C, 13% on N", "1.96: empty, 52% on Zr, 33% on S, 7% on C, 7% on N"], "r²SCAN+rVV10 with spin–orbit coupling": ["0.88 (×2): filled", "1.38 (×2): empty"]}, "charge_correction_eV": 0.43, "nearest_atoms": ["C 0.51 0.29 1.16", "N -0.51 -0.29 1.55", "Zr 2.02 1.17 -0.15", "Zr 0.27 -1.93 0.31", "Zr -1.55 1.20 0.32", "S -1.59 -0.91 -1.24", "S -1.69 -3.15 1.58", "S -3.58 0.11 1.58", "S 0.11 2.25 -1.41", "S 2.01 -1.03 -1.42", "S 3.91 0.16 1.39", "S 2.10 3.30 1.39", "Zr -3.42 -1.97 0.11", "S -1.58 3.40 1.57", "S 2.15 -3.06 1.56"], "next_states_found": [{"higher_by_eV": {"HSE06": 0.09}, "net_spin_μB": 2, "structure": "One C lies 0.25 Å inwards and 0.33 Å sideways from a site of S, with 1 N at 1.21 Å and 3 Zr at 2.20 and 2.47 (×2) Å. One N lies 0.26 Å outwards and 0.76 Å sideways from a site of S, with 1 C at 1.21 Å and 2 Zr at 2.39 Å."}, {"higher_by_eV": {"HSE06": 0.22}, "net_spin_μB": 0, "structure": "One C lies 0.22 Å inwards and 0.16 Å sideways from a site of S, with 1 N at 1.21 Å and 3 Zr at 2.35 (×2) and 2.41 Å. One N lies 0.59 Å outwards and 0.74 Å sideways from a site of S, with 1 C at 1.21 Å and 1 Zr at 2.25 Å."}]}, {"charge": -2, "method": "HSE06", "net_spin_μB": 1, "structure": "One C lies 0.35 Å inwards and 0.29 Å sideways from a site of S, with 1 N at 1.27 Å and 3 Zr at 2.10 and 2.30 (×2) Å. One N lies 0.13 Å outwards and 0.87 Å sideways from a site of S, with 1 C at 1.27 Å and 2 Zr at 2.20 Å. The sheet bends by 0.2 Å across the cell.", "largest_moments_μB": ["Zr 0.20", "N 0.20", "C 0.14", "Zr 0.11", "Zr 0.11"], "Bader_charges_e": ["C -0.22", "N -1.41"], "one_electron_levels_in_the_gap_eV": {"HSE06": ["0.69: up, filled, 39% on Zr, 25% on S, 21% on C, 14% on N", "1.09: up, filled, 41% on Zr, 25% on S, 18% on C, 16% on N", "0.84: down, filled, 40% on Zr, 24% on S, 21% on C, 15% on N", "2.03: down, empty, 55% on Zr, 34% on S, 6% on N, 5% on C"], "r²SCAN+rVV10 with spin–orbit coupling": ["0.70: filled", "0.82: filled", "0.99: filled", "1.44: empty"]}, "charge_correction_eV": 1.77, "nearest_atoms": ["C 0.00 -0.58 1.15", "N 0.00 0.58 1.66", "Zr 0.00 -2.26 -0.11", "Zr -1.73 0.67 0.30", "Zr 1.73 0.67 0.31", "S -1.89 3.01 1.58", "S 1.89 3.01 1.58", "S 0.00 1.82 -1.28", "S 1.93 -1.28 -1.44", "S -1.93 -1.28 -1.44", "S 1.83 -3.51 1.39", "S -1.82 -3.51 1.39", "Zr 0.00 3.89 0.15", "S 3.72 -0.35 1.56", "S -3.72 -0.35 1.56"]}], "lowest_neutral_shapes_of_the_search": [{"method": "r²SCAN+rVV10, roughly, in the small cell", "above_the_lowest_eV": 0.0, "net_spin_μB": 1, "structure": "One C lies 0.24 Å inwards and 0.43 Å sideways from a site of S, with 1 N at 1.19 Å and 3 Zr at 2.27, 2.55 and 2.80 Å. One N lies 0.12 Å outwards and 0.70 Å sideways from a site of S, with 1 C at 1.19 Å and 2 Zr at 2.42 and 2.46 Å."}, {"method": "r²SCAN+rVV10, roughly, in the small cell", "above_the_lowest_eV": 0.07, "net_spin_μB": 1, "structure": "One C lies 0.19 Å inwards and 0.52 Å sideways from a site of S, with 1 N at 1.17 Å and 3 Zr at 2.35 and 2.88 (×2) Å. One N lies 0.07 Å outwards and 0.63 Å sideways from a site of S, with 1 C at 1.17 Å and 2 Zr at 2.48 and 2.58 Å."}, {"method": "r²SCAN+rVV10, roughly, in the small cell", "above_the_lowest_eV": 0.14, "net_spin_μB": 1, "structure": "One C lies 0.22 Å inwards and 0.19 Å sideways from a site of S, with 1 N at 1.19 Å and 3 Zr at 2.44, 2.48 and 2.57 Å. One N lies 0.55 Å outwards and 0.70 Å sideways from a site of S, with 1 C at 1.19 Å and 1 Zr at 2.34 Å."}, {"method": "r²SCAN+rVV10, roughly, in the small cell", "above_the_lowest_eV": 0.27, "net_spin_μB": 1, "structure": "One C lies 0.70 Å outwards and 0.37 Å sideways from a site of S, with 1 N at 1.19 Å and 1 Zr at 2.92 Å. From it, that site's other neighbours are 2 Zr at 3.29 and 3.34 Å. One N lies 0.36 Å inwards and 0.16 Å sideways from a site of S, with 1 C at 1.19 Å and 3 Zr at 2.42, 2.50 and 2.68 Å."}], "run_times": ["r²SCAN+rVV10 single point in our DFT code (36 atoms): 11 s on 4 vCPUs (AMD EPYC).", "r²SCAN+rVV10 rough relaxations of the search, up to eight in turn, in our DFT code, 18 runs (37 atoms): 36 to 1,637 s each on 4 vCPUs (AMD EPYC 9755, AMD EPYC 9845).", "relaxations with a learned potential, and not DFT (37 atoms): 4 s on one shared H100.", "r²SCAN+rVV10 single point in our DFT code, 6 runs (108 to 109 atoms): 44 to 285 s each on 16 vCPUs (AMD EPYC, AMD EPYC 9755).", "r²SCAN+rVV10 relaxation in our DFT code, 12 runs (109 atoms): 260 to 827 s each on 16 vCPUs (AMD EPYC 9755).", "HSE06 single point in our DFT code (108 atoms): 15 s on one H200.", "HSE06 relaxation in our DFT code, 12 runs (109 atoms): 16 to 41 s each on one H100.", "HSE06 search for a lower electronic state in our DFT code, 5 runs (109 atoms): 44 to 69 s each on one H100.", "r²SCAN+rVV10 search for a lower electronic state in our DFT code, 4 runs (109 atoms): 411 to 1,166 s each on 16 vCPUs (AMD EPYC 9755).", "screened hybrid single point in our DFT code (108 atoms): 37 s on one H200.", "screened hybrid single point with a search for a lower electronic state in our DFT code, 4 runs (109 atoms): 54 to 179 s each on one H100.", "rev-vdW-DF2 single point in our DFT code (108 atoms): 35 s on 16 vCPUs (AMD EPYC).", "rev-vdW-DF2 relaxation with a search for a lower electronic state in our DFT code, 4 runs (109 atoms): 200 to 498 s each on 16 vCPUs (AMD EPYC 9755, Intel Xeon 6975P-C).", "r²SCAN+rVV10 spin–orbit single point in our DFT code (108 atoms): 15 s on one H200.", "r²SCAN+rVV10 spin–orbit single point with a search for a lower electronic state in our DFT code, 4 runs (109 atoms): 22 to 40 s each on one H100."]}